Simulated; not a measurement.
{"material": "amorphous Ba₀.₇Si₀.₃O₀.₉₅N₀.₂₄ on GaN", "family": "amorphous insulators on GaN and silicon carbide", "design": {"channel": "GaN", "host": "Ba", "guest": "Si", "share": 0.3, "nitrogen": 0.2}, "what": "one periodic stack of amorphous Ba₀.₇Si₀.₃O₀.₉₅N₀.₂₄ and GaN(0001), with two interfaces", "formula": "Ba35Ga120H18N134O53Si15", "method": "Quenched from the melt with the learned potential PET-MAD, and partly relaxed in r²SCAN with the channel's inner planes held. The barriers use this stack's line-up, HSE06 edges for the channel, and dielectric-dependent PBE0 edges for the vibrating glass. The channel is two mirrored halves, whose backs are capped with hydrogen and face each other across a gap.", "check_against_measurements": {"summary": "Barriers for holes were compared with 18 photoemission values from three groups, mostly of simple oxides on GaN. A change of insulator within one group's values was 0.63 eV off, against 1.03 eV for predicting no change, but among the metal oxides alone it was hardly better than predicting no change. Barriers for electrons failed the same check (1.6 eV off, no better than no change), and oxynitrides, the interface's own dipole and the other properties are unchecked.", "properties": {"barrier for holes": {"bar": "missed, with an error in a change of 0.63 eV, where 0.5 was allowed and predicting no change gives 1.03", "least_change_taken_as_resolved": "0.65 eV"}}, "failed": {"barrier for electrons": "an error in a change of 1.63 eV, against a bar of 0.50 and 1.60 for predicting no change"}}, "known_limit": "Against 12 measured cases on GaN and SiC, ten of this method's conduction edges were within about 0.8 eV, as often high as low. MgO's was about 3 eV too low, and that of an oxide of Al and Ti 1.5 eV too high. So a change in the barrier for electrons between insulators was no better than predicting none.", "caveats": ["By our own rule, a cell is partly crystallised if its cations' strongest Bragg peak is over half a perfect crystal's. Glassy ones have 0.15 to 0.4 of it, and some lie between.", "The hybrid's gaps of these glasses can miss those of real films by about 2 eV either way. Silica's is 9.9 eV against a measured 8.9 (Afanas'ev and Stesmans, 2000), and MgO's barriers on GaN are 2.3 eV for holes and 0.1 for electrons, against a measured 1.2 and 2.8 (Supardan and colleagues, 2019)."], "quench_ps": 13.8, "partly_crystallised": false, "strongest_bragg_peak_of_the_cations": 0.326, "barriers_ev": {"electrons": 1.25, "holes": -0.485}, "r2scan_gap_at_one_k_point_ev": 0.04, "largest_force_left_ev_angstrom": 0.462, "structure_from_learned_potential": {"lattice_angstrom": [[9.567, 5.524, 0.0], [-9.567, 5.524, 0.0], [0.0, 0.0, 52.002]], "sites_fractional": [["Ga", 0.0051, 0.4979, 0.5383], ["Ga", 0.1666, 0.8313, 0.5438], ["Ga", 0.9929, 0.9932, 0.5392], ["Ga", 0.1661, 0.332, 0.5403], ["Ga", 0.3306, 0.6637, 0.5386], ["Ga", 0.3412, 0.1699, 0.5431], ["Ga", 0.5015, 0.4965, 0.5376], ["Ga", 0.669, 0.8388, 0.5401], ["Ga", 0.4961, 0.9991, 0.5275], ["Ga", 0.6655, 0.3326, 0.539], ["Ga", 0.832, 0.6686, 0.5266], ["Ga", 0.8304, 0.1666, 0.5404], ["N", 0.1671, 0.6694, 0.5275], ["N", 0.3266, 0.9977, 0.5283], ["N", 0.1667, 0.1629, 0.5304], ["N", 0.3339, 0.4978, 0.5275], ["N", 0.4993, 0.8306, 0.5278], ["N", 0.5007, 0.331, 0.5262], ["N", 0.6642, 0.6705, 0.5268], ["N", 0.8321, 0.0012, 0.5272], ["N", 0.6655, 0.1685, 0.526], ["N", 0.8357, 0.4998, 0.5279], ["N", 0.0043, 0.8335, 0.5269], ["N", 0.9991, 0.3298, 0.5273], ["Ga", 0.1667, 0.668, 0.4897], ["Ga", 0.3278, 0.0002, 0.489], ["Ga", 0.1675, 0.1672, 0.4906], ["Ga", 0.3323, 0.4987, 0.4894], ["Ga", 0.4999, 0.8294, 0.4881], ["Ga", 0.4994, 0.3319, 0.4891], ["Ga", 0.662, 0.6669, 0.4878], ["Ga", 0.8334, 0.0007, 0.4895], ["Ga", 0.6705, 0.1703, 0.488], ["Ga", 0.8338, 0.4958, 0.488], ["Ga", 0.0056, 0.8382, 0.4883], ["Ga", 0.0004, 0.3322, 0.4894], ["N", 0.0, 0.5, 0.4773], ["N", 0.1667, 0.8333, 0.4773], ["N", 0.0, 0.0, 0.4773], ["N", 0.1667, 0.3333, 0.4773], ["N", 0.3333, 0.6667, 0.4773], ["N", 0.3333, 0.1667, 0.4773], ["N", 0.5, 0.5, 0.4773], ["N", 0.6667, 0.8333, 0.4773], ["N", 0.5, 0.0, 0.4773], ["N", 0.6667, 0.3333, 0.4773], ["N", 0.8333, 0.6667, 0.4773], ["N", 0.8333, 0.1667, 0.4773], ["Ga", 0.0, 0.5, 0.4397], ["Ga", 0.1667, 0.8333, 0.4397], ["Ga", 0.0, 0.0, 0.4397], ["Ga", 0.1667, 0.3333, 0.4397], ["Ga", 0.3333, 0.6667, 0.4397], ["Ga", 0.3333, 0.1667, 0.4397], ["Ga", 0.5, 0.5, 0.4397], ["Ga", 0.6667, 0.8333, 0.4397], ["Ga", 0.5, 0.0, 0.4397], ["Ga", 0.6667, 0.3333, 0.4397], ["Ga", 0.8333, 0.6667, 0.4397], ["Ga", 0.8333, 0.1667, 0.4397], ["N", 0.1667, 0.6667, 0.4273], ["N", 0.3333, 1.0, 0.4273], ["N", 0.1667, 0.1667, 0.4273], ["N", 0.3333, 0.5, 0.4273], ["N", 0.5, 0.8333, 0.4273], ["N", 0.5, 0.3333, 0.4273], ["N", 0.6667, 0.6667, 0.4273], ["N", 0.8333, 1.0, 0.4273], ["N", 0.6667, 0.1667, 0.4273], ["N", 0.8333, 0.5, 0.4273], ["N", 0.0, 0.8333, 0.4273], ["N", 1.0, 0.3333, 0.4273], ["Ga", 0.1667, 0.6667, 0.3897], ["Ga", 0.3333, 1.0, 0.3897], ["Ga", 0.1667, 0.1667, 0.3897], ["Ga", 0.3333, 0.5, 0.3897], ["Ga", 0.5, 0.8333, 0.3897], ["Ga", 0.5, 0.3333, 0.3897], ["Ga", 0.6667, 0.6667, 0.3897], ["Ga", 0.8333, 1.0, 0.3897], ["Ga", 0.6667, 0.1667, 0.3897], ["Ga", 0.8333, 0.5, 0.3897], ["Ga", 0.0, 0.8333, 0.3897], ["Ga", 1.0, 0.3333, 0.3897], ["N", 0.0, 0.5, 0.3774], ["N", 0.1667, 0.8333, 0.3774], ["N", 0.0, 0.0, 0.3774], ["N", 0.1667, 0.3333, 0.3774], ["N", 0.3333, 0.6667, 0.3774], ["N", 0.3333, 0.1667, 0.3774], ["N", 0.5, 0.5, 0.3774], ["N", 0.6667, 0.8333, 0.3774], ["N", 0.5, 0.0, 0.3774], ["N", 0.6667, 0.3333, 0.3774], ["N", 0.8333, 0.6667, 0.3774], ["N", 0.8333, 0.1667, 0.3774], ["Ga", 0.0, 0.5, 0.3398], ["Ga", 0.1667, 0.8333, 0.3398], ["Ga", 0.0, 0.0, 0.3398], ["Ga", 0.1667, 0.3333, 0.3398], ["Ga", 0.3333, 0.6667, 0.3398], ["Ga", 0.3333, 0.1667, 0.3398], ["Ga", 0.5, 0.5, 0.3398], ["Ga", 0.6667, 0.8333, 0.3398], ["Ga", 0.5, 0.0, 0.3398], ["Ga", 0.6667, 0.3333, 0.3398], ["Ga", 0.8333, 0.6667, 0.3398], ["Ga", 0.8333, 0.1667, 0.3398], ["N", 0.1667, 0.6667, 0.3275], ["N", 0.3333, 1.0, 0.3275], ["N", 0.1667, 0.1667, 0.3275], ["N", 0.3333, 0.5, 0.3275], ["N", 0.5, 0.8333, 0.3275], ["N", 0.5, 0.3333, 0.3275], ["N", 0.6667, 0.6667, 0.3275], ["N", 0.8333, 1.0, 0.3275], ["N", 0.6667, 0.1667, 0.3275], ["N", 0.8333, 0.5, 0.3275], ["N", 0.0, 0.8333, 0.3275], ["N", 1.0, 0.3333, 0.3275], ["H", 0.3333, 1.0, 0.3078], ["H", 0.1667, 0.1667, 0.3078], ["H", 0.3333, 0.5, 0.3078], ["H", 0.5, 0.8333, 0.3078], ["H", 0.6667, 0.6667, 0.3078], ["H", 0.6667, 0.1667, 0.3078], ["H", 0.8333, 0.5, 0.3078], ["H", 0.0, 0.8333, 0.3078], ["H", 1.0, 0.3333, 0.3078], ["Ga", 0.0002, 0.4986, 0.0032], ["Ga", 0.1631, 0.8308, 0.0018], ["Ga", 0.9984, 0.9988, 0.9996], ["Ga", 0.1665, 0.3351, 0.9991], ["Ga", 0.3306, 0.6654, 0.0013], ["Ga", 0.342, 0.1665, 0.9962], ["Ga", 0.4915, 0.4993, 0.0], ["Ga", 0.6661, 0.8316, 0.9992], ["Ga", 0.5018, 0.9982, 0.0032], ["Ga", 0.6703, 0.3345, 0.0031], ["Ga", 0.8323, 0.6645, 0.9996], ["Ga", 0.831, 0.1615, 0.0022], ["N", 0.1667, 0.6671, 0.0135], ["N", 0.3315, 0.9984, 0.012], ["N", 0.171, 0.1666, 0.0091], ["N", 0.3285, 0.4984, 0.0132], ["N", 0.5004, 0.8297, 0.0122], ["N", 0.4997, 0.3352, 0.0115], ["N", 0.6646, 0.6635, 0.0105], ["N", 0.8324, 0.9953, 0.013], ["N", 0.6681, 0.166, 0.0141], ["N", 0.834, 0.5021, 0.0134], ["N", 0.9964, 0.8326, 0.012], ["N", 0.9991, 0.3299, 0.0122], ["Ga", 0.1675, 0.6672, 0.0509], ["Ga", 0.3328, 0.0007, 0.05], ["Ga", 0.168, 0.1669, 0.0488], ["Ga", 0.3327, 0.4995, 0.0505], ["Ga", 0.5005, 0.8324, 0.0503], ["Ga", 0.4988, 0.3332, 0.0497], ["Ga", 0.6665, 0.6663, 0.0495], ["Ga", 0.8332, 0.9988, 0.0504], ["Ga", 0.6674, 0.1667, 0.0513], ["Ga", 0.8333, 0.5008, 0.0509], ["Ga", 0.9991, 0.8333, 0.0501], ["Ga", 0.0005, 0.3326, 0.0504], ["N", 0.0, 0.5, 0.0623], ["N", 0.1667, 0.8333, 0.0623], ["N", 0.0, 0.0, 0.0623], ["N", 0.1667, 0.3333, 0.0623], ["N", 0.3333, 0.6667, 0.0623], ["N", 0.3333, 0.1667, 0.0623], ["N", 0.5, 0.5, 0.0623], ["N", 0.6667, 0.8333, 0.0623], ["N", 0.5, 0.0, 0.0623], ["N", 0.6667, 0.3333, 0.0623], ["N", 0.8333, 0.6667, 0.0623], ["N", 0.8333, 0.1667, 0.0623], ["Ga", 0.0, 0.5, 0.0999], ["Ga", 0.1667, 0.8333, 0.0999], ["Ga", 0.0, 0.0, 0.0999], ["Ga", 0.1667, 0.3333, 0.0999], ["Ga", 0.3333, 0.6667, 0.0999], ["Ga", 0.3333, 0.1667, 0.0999], ["Ga", 0.5, 0.5, 0.0999], ["Ga", 0.6667, 0.8333, 0.0999], ["Ga", 0.5, 0.0, 0.0999], ["Ga", 0.6667, 0.3333, 0.0999], ["Ga", 0.8333, 0.6667, 0.0999], ["Ga", 0.8333, 0.1667, 0.0999], ["N", 0.1667, 0.6667, 0.1122], ["N", 0.3333, 1.0, 0.1122], ["N", 0.1667, 0.1667, 0.1122], ["N", 0.3333, 0.5, 0.1122], ["N", 0.5, 0.8333, 0.1122], ["N", 0.5, 0.3333, 0.1122], ["N", 0.6667, 0.6667, 0.1122], ["N", 0.8333, 1.0, 0.1122], ["N", 0.6667, 0.1667, 0.1122], ["N", 0.8333, 0.5, 0.1122], ["N", 0.0, 0.8333, 0.1122], ["N", 1.0, 0.3333, 0.1122], ["Ga", 0.1667, 0.6667, 0.1498], ["Ga", 0.3333, 1.0, 0.1498], ["Ga", 0.1667, 0.1667, 0.1498], ["Ga", 0.3333, 0.5, 0.1498], ["Ga", 0.5, 0.8333, 0.1498], ["Ga", 0.5, 0.3333, 0.1498], ["Ga", 0.6667, 0.6667, 0.1498], ["Ga", 0.8333, 1.0, 0.1498], ["Ga", 0.6667, 0.1667, 0.1498], ["Ga", 0.8333, 0.5, 0.1498], ["Ga", 0.0, 0.8333, 0.1498], ["Ga", 1.0, 0.3333, 0.1498], ["N", 0.0, 0.5, 0.1621], ["N", 0.1667, 0.8333, 0.1621], ["N", 0.0, 0.0, 0.1621], ["N", 0.1667, 0.3333, 0.1621], ["N", 0.3333, 0.6667, 0.1621], ["N", 0.3333, 0.1667, 0.1621], ["N", 0.5, 0.5, 0.1621], ["N", 0.6667, 0.8333, 0.1621], ["N", 0.5, 0.0, 0.1621], ["N", 0.6667, 0.3333, 0.1621], ["N", 0.8333, 0.6667, 0.1621], ["N", 0.8333, 0.1667, 0.1621], ["Ga", 0.0, 0.5, 0.1998], ["Ga", 0.1667, 0.8333, 0.1998], ["Ga", 0.0, 0.0, 0.1998], ["Ga", 0.1667, 0.3333, 0.1998], ["Ga", 0.3333, 0.6667, 0.1998], ["Ga", 0.3333, 0.1667, 0.1998], ["Ga", 0.5, 0.5, 0.1998], ["Ga", 0.6667, 0.8333, 0.1998], ["Ga", 0.5, 0.0, 0.1998], ["Ga", 0.6667, 0.3333, 0.1998], ["Ga", 0.8333, 0.6667, 0.1998], ["Ga", 0.8333, 0.1667, 0.1998], ["N", 0.1667, 0.6667, 0.2121], ["N", 0.3333, 1.0, 0.2121], ["N", 0.1667, 0.1667, 0.2121], ["N", 0.3333, 0.5, 0.2121], ["N", 0.5, 0.8333, 0.2121], ["N", 0.5, 0.3333, 0.2121], ["N", 0.6667, 0.6667, 0.2121], ["N", 0.8333, 1.0, 0.2121], ["N", 0.6667, 0.1667, 0.2121], ["N", 0.8333, 0.5, 0.2121], ["N", 0.0, 0.8333, 0.2121], ["N", 1.0, 0.3333, 0.2121], ["H", 0.3333, 1.0, 0.2317], ["H", 0.1667, 0.1667, 0.2317], ["H", 0.3333, 0.5, 0.2317], ["H", 0.5, 0.8333, 0.2317], ["H", 0.6667, 0.6667, 0.2317], ["H", 0.6667, 0.1667, 0.2317], ["H", 0.8333, 0.5, 0.2317], ["H", 0.0, 0.8333, 0.2317], ["H", 1.0, 0.3333, 0.2317], ["O", 0.7888, 0.1574, 0.574], ["Ba", 0.1941, 0.1559, 0.8168], ["O", 0.5473, 0.3911, 0.6169], ["O", 0.3096, 0.6438, 0.5746], ["O", 0.9955, 0.5126, 0.9677], ["N", 0.4891, 0.0065, 0.8841], ["Si", 0.8116, 0.8969, 0.5934], ["Ba", 0.9149, 0.8102, 0.9139], ["N", 0.841, 0.9781, 0.7209], ["Ba", 0.5357, 0.0336, 0.5857], ["N", 0.0027, 0.4779, 0.7033], ["N", 0.3881, 0.1691, 0.9597], ["Ba", 0.8964, 0.1507, 0.8636], ["O", 0.574, 0.5414, 0.7389], ["N", 0.3181, 0.5278, 0.9188], ["N", 0.7356, 0.3939, 0.6784], ["O", 0.5239, 0.0214, 0.9677], ["Ba", 0.6036, 0.4622, 0.9358], ["O", 0.7085, 0.2389, 0.7486], ["Ba", 0.5672, 0.9486, 0.7534], ["Si", 0.5273, 0.3481, 0.5863], ["O", 0.2167, 0.0197, 0.6461], ["Si", 0.595, 0.177, 0.8957], ["Ba", 0.6354, 0.2556, 0.7944], ["O", 0.4299, 0.6812, 0.8603], ["Ba", 0.1891, 0.1696, 0.9339], ["Si", 0.9982, 0.6479, 0.9552], ["O", 0.6505, 0.0157, 0.8061], ["Si", 0.3174, 0.5178, 0.9512], ["O", 0.0169, 0.6383, 0.9244], ["N", 0.1105, 0.9578, 0.7823], ["Ba", 0.3341, 0.8603, 0.9372], ["O", 0.2239, 0.9716, 0.8975], ["O", 0.096, 0.4033, 0.86], ["O", 0.1198, 0.3558, 0.7791], ["O", 0.8969, 0.0295, 0.8184], ["O", 0.0464, 0.6981, 0.7618], ["O", 0.5377, 0.6713, 0.6558], ["O", 0.1657, 0.3614, 0.5766], ["O", 0.8318, 0.0101, 0.9225], ["Si", 0.1675, 0.5062, 0.5857], ["Ba", 0.4866, 0.6426, 0.7033], ["Ba", 0.205, 0.8087, 0.7182], ["O", 0.1806, 0.3686, 0.9627], ["Si", 0.3734, 0.065, 0.8801], ["O", 0.5049, 0.5155, 0.8344], ["Ba", 0.4047, 0.8885, 0.8278], ["N", 0.4806, 0.2394, 0.8872], ["Ba", 0.5721, 0.7739, 0.9029], ["O", 0.393, 0.6551, 0.8105], ["O", 0.9421, 0.9315, 0.5738], ["O", 0.6728, 0.3513, 0.5757], ["O", 0.6554, 0.7982, 0.829], ["O", 0.9932, 0.5965, 0.6562], ["Ba", 0.5257, 0.301, 0.7278], ["Ba", 0.9073, 0.7531, 0.817], ["O", 0.7451, 0.8669, 0.7797], ["O", 0.5366, 0.4891, 0.5724], ["Ba", 0.4993, 0.2035, 0.6518], ["Ba", 0.1447, 0.4569, 0.666], ["O", 0.5982, 0.073, 0.6308], ["Ba", 0.803, 0.2154, 0.6982], ["O", 0.0226, 0.4987, 0.5753], ["Si", 0.9061, 0.5302, 0.6853], ["O", 0.7552, 0.2746, 0.8869], ["N", 0.1045, 0.1148, 0.875], ["O", 0.4546, 0.5116, 0.9643], ["O", 0.8219, 0.4785, 0.8179], ["Ba", 0.4796, 0.6096, 0.6082], ["Si", 0.1285, 0.9809, 0.8711], ["Ba", 0.0031, 0.1045, 0.7621], ["O", 0.3217, 0.6551, 0.9652], ["Ba", 0.0847, 0.4968, 0.8154], ["O", 0.1466, 0.8239, 0.5793], ["N", 0.3821, 0.2211, 0.7781], ["O", 0.9839, 0.206, 0.6667], ["Si", 0.2737, 0.0654, 0.7622], ["N", 0.3225, 0.9316, 0.7666], ["O", 0.8622, 0.0246, 0.6134], ["Ba", 0.8767, 0.2682, 0.6146], ["O", 0.6773, 0.3113, 0.9674], ["O", 0.8522, 0.6484, 0.9624], ["Si", 0.1599, 0.8296, 0.7802], ["O", 0.6899, 0.852, 0.9631], ["O", 0.1745, 0.5153, 0.6166], ["Ba", 0.8276, 0.7272, 0.7417], ["O", 0.5999, 0.1727, 0.9275], ["Ba", 0.399, 0.475, 0.777], ["Ba", 0.0802, 0.0447, 0.6857], ["Si", 0.7378, 0.9317, 0.8075], ["O", 0.1539, 0.7606, 0.8087], ["O", 0.1281, 0.7965, 0.9658], ["Si", 0.4944, 0.6572, 0.8335], ["O", 0.4264, 0.8095, 0.716], ["Ba", 0.7329, 0.6054, 0.6538], ["N", 0.2265, 0.0768, 0.7304], ["O", 0.279, 0.0257, 0.8527], ["Si", 0.5394, 0.1677, 0.957], ["O", 0.0085, 0.8234, 0.8644], ["N", 0.7664, 0.9078, 0.7035], ["Ba", 0.9716, 0.4415, 0.7519], ["O", 0.8359, 0.1357, 0.9666], ["O", 0.6864, 0.6303, 0.898], ["N", 0.386, 0.1925, 0.5787], ["O", 0.6656, 0.8471, 0.5767], ["O", 0.9025, 0.6712, 0.6972], ["Ba", 0.8793, 0.6344, 0.5839], ["Ba", 0.8974, 0.3206, 0.934], ["Ba", 0.6985, 0.4692, 0.8611], ["O", 0.9718, 0.9952, 0.9628], ["Ba", 0.1717, 0.6079, 0.8857], ["O", 0.7793, 0.7587, 0.6107], ["Ba", 0.6972, 0.9337, 0.6523], ["Ba", 0.322, 0.3908, 0.8751], ["Si", 0.8268, 0.9958, 0.9536], ["Ba", 0.1846, 0.7942, 0.6286], ["Ba", 0.1556, 0.1172, 0.605]]}, "structure_after_r2scan": {"lattice_angstrom": [[9.567, 5.524, 0.0], [-9.567, 5.524, 0.0], [0.0, 0.0, 52.002]], "sites_fractional": [["Ga", 0.0009, 0.4979, 0.5385], ["Ga", 0.1562, 0.8268, 0.5446], ["Ga", 0.9933, 0.9913, 0.5398], ["Ga", 0.1671, 0.3331, 0.5402], ["Ga", 0.3311, 0.6646, 0.5381], ["Ga", 0.3414, 0.1677, 0.543], ["Ga", 0.5027, 0.4985, 0.5373], ["Ga", 0.6708, 0.834, 0.5402], ["Ga", 0.4951, 0.9982, 0.528], ["Ga", 0.6698, 0.338, 0.5385], ["Ga", 0.8313, 0.6672, 0.5431], ["Ga", 0.8325, 0.1664, 0.5405], ["N", 0.1666, 0.6687, 0.5276], ["N", 0.3256, 0.9949, 0.5282], ["N", 0.1672, 0.1641, 0.5303], ["N", 0.3328, 0.498, 0.527], ["N", 0.5009, 0.8313, 0.5276], ["N", 0.5008, 0.3306, 0.5261], ["N", 0.6635, 0.669, 0.5267], ["N", 0.8324, 0.0007, 0.5272], ["N", 0.6646, 0.167, 0.5264], ["N", 0.8365, 0.4955, 0.5265], ["N", 0.0027, 0.8343, 0.5272], ["N", 0.0008, 0.3303, 0.5273], ["Ga", 0.1656, 0.668, 0.4901], ["Ga", 0.3256, 0.9989, 0.4897], ["Ga", 0.1663, 0.1659, 0.4912], ["Ga", 0.3331, 0.4987, 0.4896], ["Ga", 0.5008, 0.8288, 0.4886], ["Ga", 0.5, 0.3326, 0.4894], ["Ga", 0.6675, 0.6671, 0.4898], ["Ga", 0.8339, 0.0001, 0.4899], ["Ga", 0.6709, 0.1715, 0.4886], ["Ga", 0.8342, 0.5006, 0.4897], ["Ga", 0.0004, 0.8329, 0.4905], ["Ga", 0.0005, 0.3334, 0.4899], ["N", 0.0, 0.5, 0.4773], ["N", 0.1667, 0.8333, 0.4773], ["N", 0.0, 0.0, 0.4773], ["N", 0.1667, 0.3333, 0.4773], ["N", 0.3333, 0.6667, 0.4773], ["N", 0.3333, 0.1667, 0.4773], ["N", 0.5, 0.5, 0.4773], ["N", 0.6667, 0.8333, 0.4773], ["N", 0.5, 0.0, 0.4773], ["N", 0.6667, 0.3333, 0.4773], ["N", 0.8333, 0.6667, 0.4773], ["N", 0.8333, 0.1667, 0.4773], ["Ga", 0.0, 0.5, 0.4397], ["Ga", 0.1667, 0.8333, 0.4397], ["Ga", 0.0, 0.0, 0.4397], ["Ga", 0.1667, 0.3333, 0.4397], ["Ga", 0.3333, 0.6667, 0.4397], ["Ga", 0.3333, 0.1667, 0.4397], ["Ga", 0.5, 0.5, 0.4397], ["Ga", 0.6667, 0.8333, 0.4397], ["Ga", 0.5, 0.0, 0.4397], ["Ga", 0.6667, 0.3333, 0.4397], ["Ga", 0.8333, 0.6667, 0.4397], ["Ga", 0.8333, 0.1667, 0.4397], ["N", 0.1667, 0.6667, 0.4273], ["N", 0.3333, 1.0, 0.4273], ["N", 0.1667, 0.1667, 0.4273], ["N", 0.3333, 0.5, 0.4273], ["N", 0.5, 0.8333, 0.4273], ["N", 0.5, 0.3333, 0.4273], ["N", 0.6667, 0.6667, 0.4273], ["N", 0.8333, 1.0, 0.4273], ["N", 0.6667, 0.1667, 0.4273], ["N", 0.8333, 0.5, 0.4273], ["N", 0.0, 0.8333, 0.4273], ["N", 1.0, 0.3333, 0.4273], ["Ga", 0.1667, 0.6667, 0.3897], ["Ga", 0.3333, 1.0, 0.3897], ["Ga", 0.1667, 0.1667, 0.3897], ["Ga", 0.3333, 0.5, 0.3897], ["Ga", 0.5, 0.8333, 0.3897], ["Ga", 0.5, 0.3333, 0.3897], ["Ga", 0.6667, 0.6667, 0.3897], ["Ga", 0.8333, 1.0, 0.3897], ["Ga", 0.6667, 0.1667, 0.3897], ["Ga", 0.8333, 0.5, 0.3897], ["Ga", 0.0, 0.8333, 0.3897], ["Ga", 1.0, 0.3333, 0.3897], ["N", 0.0, 0.5, 0.3774], ["N", 0.1667, 0.8333, 0.3774], ["N", 0.0, 0.0, 0.3774], ["N", 0.1667, 0.3333, 0.3774], ["N", 0.3333, 0.6667, 0.3774], ["N", 0.3333, 0.1667, 0.3774], ["N", 0.5, 0.5, 0.3774], ["N", 0.6667, 0.8333, 0.3774], ["N", 0.5, 0.0, 0.3774], ["N", 0.6667, 0.3333, 0.3774], ["N", 0.8333, 0.6667, 0.3774], ["N", 0.8333, 0.1667, 0.3774], ["Ga", 0.0, 0.5, 0.3398], ["Ga", 0.1667, 0.8333, 0.3398], ["Ga", 0.0, 0.0, 0.3398], ["Ga", 0.1667, 0.3333, 0.3398], ["Ga", 0.3333, 0.6667, 0.3398], ["Ga", 0.3333, 0.1667, 0.3398], ["Ga", 0.5, 0.5, 0.3398], ["Ga", 0.6667, 0.8333, 0.3398], ["Ga", 0.5, 0.0, 0.3398], ["Ga", 0.6667, 0.3333, 0.3398], ["Ga", 0.8333, 0.6667, 0.3398], ["Ga", 0.8333, 0.1667, 0.3398], ["N", 0.1667, 0.6667, 0.3275], ["N", 0.3333, 1.0, 0.3275], ["N", 0.1667, 0.1667, 0.3275], ["N", 0.3333, 0.5, 0.3275], ["N", 0.5, 0.8333, 0.3275], ["N", 0.5, 0.3333, 0.3275], ["N", 0.6667, 0.6667, 0.3275], ["N", 0.8333, 1.0, 0.3275], ["N", 0.6667, 0.1667, 0.3275], ["N", 0.8333, 0.5, 0.3275], ["N", 0.0, 0.8333, 0.3275], ["N", 1.0, 0.3333, 0.3275], ["H", 0.3333, 1.0, 0.3078], ["H", 0.1667, 0.1667, 0.3078], ["H", 0.3333, 0.5, 0.3078], ["H", 0.5, 0.8333, 0.3078], ["H", 0.6667, 0.6667, 0.3078], ["H", 0.6667, 0.1667, 0.3078], ["H", 0.8333, 0.5, 0.3078], ["H", 0.0, 0.8333, 0.3078], ["H", 1.0, 0.3333, 0.3078], ["Ga", 0.0011, 0.5005, 0.0026], ["Ga", 0.1645, 0.8327, 0.0016], ["Ga", 0.9987, 0.001, 0.9993], ["Ga", 0.1686, 0.3377, 0.9992], ["Ga", 0.3322, 0.667, 0.0006], ["Ga", 0.3415, 0.1683, 0.996], ["Ga", 0.4946, 0.5008, 0.001], ["Ga", 0.6675, 0.8336, 0.9991], ["Ga", 0.5025, 0.0003, 0.0026], ["Ga", 0.6706, 0.3366, 0.0026], ["Ga", 0.8338, 0.6665, 0.9991], ["Ga", 0.8321, 0.1642, 0.0022], ["N", 0.168, 0.6684, 0.0132], ["N", 0.3322, 0.9997, 0.012], ["N", 0.171, 0.1682, 0.0094], ["N", 0.3303, 0.5011, 0.0135], ["N", 0.5016, 0.8321, 0.012], ["N", 0.5005, 0.3361, 0.012], ["N", 0.6675, 0.6666, 0.0109], ["N", 0.8334, 0.9978, 0.0131], ["N", 0.6687, 0.1681, 0.0139], ["N", 0.8351, 0.5038, 0.0132], ["N", 0.9976, 0.8346, 0.0118], ["N", 0.0006, 0.3326, 0.0122], ["Ga", 0.1676, 0.6673, 0.0506], ["Ga", 0.3329, 0.0007, 0.0499], ["Ga", 0.168, 0.167, 0.0488], ["Ga", 0.3325, 0.5, 0.0505], ["Ga", 0.5005, 0.8328, 0.05], ["Ga", 0.499, 0.3331, 0.0498], ["Ga", 0.6671, 0.6668, 0.0495], ["Ga", 0.8334, 0.9992, 0.0503], ["Ga", 0.6672, 0.1669, 0.051], ["Ga", 0.8334, 0.501, 0.0506], ["Ga", 0.9992, 0.8336, 0.0499], ["Ga", 0.0007, 0.3331, 0.0502], ["N", 0.0, 0.5, 0.0623], ["N", 0.1667, 0.8333, 0.0623], ["N", 0.0, 0.0, 0.0623], ["N", 0.1667, 0.3333, 0.0623], ["N", 0.3333, 0.6667, 0.0623], ["N", 0.3333, 0.1667, 0.0623], ["N", 0.5, 0.5, 0.0623], ["N", 0.6667, 0.8333, 0.0623], ["N", 0.5, 0.0, 0.0623], ["N", 0.6667, 0.3333, 0.0623], ["N", 0.8333, 0.6667, 0.0623], ["N", 0.8333, 0.1667, 0.0623], ["Ga", 0.0, 0.5, 0.0999], ["Ga", 0.1667, 0.8333, 0.0999], ["Ga", 0.0, 0.0, 0.0999], ["Ga", 0.1667, 0.3333, 0.0999], ["Ga", 0.3333, 0.6667, 0.0999], ["Ga", 0.3333, 0.1667, 0.0999], ["Ga", 0.5, 0.5, 0.0999], ["Ga", 0.6667, 0.8333, 0.0999], ["Ga", 0.5, 0.0, 0.0999], ["Ga", 0.6667, 0.3333, 0.0999], ["Ga", 0.8333, 0.6667, 0.0999], ["Ga", 0.8333, 0.1667, 0.0999], ["N", 0.1667, 0.6667, 0.1122], ["N", 0.3333, 1.0, 0.1122], ["N", 0.1667, 0.1667, 0.1122], ["N", 0.3333, 0.5, 0.1122], ["N", 0.5, 0.8333, 0.1122], ["N", 0.5, 0.3333, 0.1122], ["N", 0.6667, 0.6667, 0.1122], ["N", 0.8333, 1.0, 0.1122], ["N", 0.6667, 0.1667, 0.1122], ["N", 0.8333, 0.5, 0.1122], ["N", 0.0, 0.8333, 0.1122], ["N", 1.0, 0.3333, 0.1122], ["Ga", 0.1667, 0.6667, 0.1498], ["Ga", 0.3333, 1.0, 0.1498], ["Ga", 0.1667, 0.1667, 0.1498], ["Ga", 0.3333, 0.5, 0.1498], ["Ga", 0.5, 0.8333, 0.1498], ["Ga", 0.5, 0.3333, 0.1498], ["Ga", 0.6667, 0.6667, 0.1498], ["Ga", 0.8333, 1.0, 0.1498], ["Ga", 0.6667, 0.1667, 0.1498], ["Ga", 0.8333, 0.5, 0.1498], ["Ga", 0.0, 0.8333, 0.1498], ["Ga", 1.0, 0.3333, 0.1498], ["N", 0.0, 0.5, 0.1621], ["N", 0.1667, 0.8333, 0.1621], ["N", 0.0, 0.0, 0.1621], ["N", 0.1667, 0.3333, 0.1621], ["N", 0.3333, 0.6667, 0.1621], ["N", 0.3333, 0.1667, 0.1621], ["N", 0.5, 0.5, 0.1621], ["N", 0.6667, 0.8333, 0.1621], ["N", 0.5, 0.0, 0.1621], ["N", 0.6667, 0.3333, 0.1621], ["N", 0.8333, 0.6667, 0.1621], ["N", 0.8333, 0.1667, 0.1621], ["Ga", 0.0, 0.5, 0.1998], ["Ga", 0.1667, 0.8333, 0.1998], ["Ga", 0.0, 0.0, 0.1998], ["Ga", 0.1667, 0.3333, 0.1998], ["Ga", 0.3333, 0.6667, 0.1998], ["Ga", 0.3333, 0.1667, 0.1998], ["Ga", 0.5, 0.5, 0.1998], ["Ga", 0.6667, 0.8333, 0.1998], ["Ga", 0.5, 0.0, 0.1998], ["Ga", 0.6667, 0.3333, 0.1998], ["Ga", 0.8333, 0.6667, 0.1998], ["Ga", 0.8333, 0.1667, 0.1998], ["N", 0.1667, 0.6667, 0.2121], ["N", 0.3333, 1.0, 0.2121], ["N", 0.1667, 0.1667, 0.2121], ["N", 0.3333, 0.5, 0.2121], ["N", 0.5, 0.8333, 0.2121], ["N", 0.5, 0.3333, 0.2121], ["N", 0.6667, 0.6667, 0.2121], ["N", 0.8333, 1.0, 0.2121], ["N", 0.6667, 0.1667, 0.2121], ["N", 0.8333, 0.5, 0.2121], ["N", 0.0, 0.8333, 0.2121], ["N", 1.0, 0.3333, 0.2121], ["H", 0.3333, 1.0, 0.2317], ["H", 0.1667, 0.1667, 0.2317], ["H", 0.3333, 0.5, 0.2317], ["H", 0.5, 0.8333, 0.2317], ["H", 0.6667, 0.6667, 0.2317], ["H", 0.6667, 0.1667, 0.2317], ["H", 0.8333, 0.5, 0.2317], ["H", 0.0, 0.8333, 0.2317], ["H", 1.0, 0.3333, 0.2317], ["O", 0.7998, 0.1668, 0.5742], ["Ba", 0.1814, 0.1782, 0.8156], ["O", 0.5489, 0.3936, 0.616], ["O", 0.3199, 0.6472, 0.5741], ["O", 0.9971, 0.5163, 0.9671], ["N", 0.4969, 0.0267, 0.8822], ["Si", 0.8168, 0.8994, 0.5941], ["Ba", 0.9167, 0.824, 0.9147], ["N", 0.864, 0.9928, 0.7187], ["Ba", 0.5515, 0.0438, 0.5864], ["N", 0.0202, 0.4733, 0.7014], ["N", 0.3836, 0.1711, 0.9598], ["Ba", 0.8832, 0.1507, 0.8648], ["O", 0.5823, 0.5605, 0.7392], ["N", 0.344, 0.5189, 0.9198], ["N", 0.7559, 0.4135, 0.6773], ["O", 0.5201, 0.0244, 0.9671], ["Ba", 0.5947, 0.4661, 0.9328], ["O", 0.7242, 0.2669, 0.75], ["Ba", 0.6072, 0.99, 0.7521], ["Si", 0.5212, 0.3448, 0.5857], ["O", 0.2304, 0.0351, 0.6459], ["Si", 0.596, 0.1936, 0.8953], ["Ba", 0.657, 0.2818, 0.7951], ["O", 0.3958, 0.6828, 0.8623], ["Ba", 0.1917, 0.1797, 0.9323], ["Si", 0.0002, 0.6523, 0.9547], ["O", 0.6703, 0.0427, 0.806], ["Si", 0.3286, 0.5191, 0.952], ["O", 0.0202, 0.6471, 0.9239], ["N", 0.1289, 0.9821, 0.7835], ["Ba", 0.3327, 0.8648, 0.9355], ["O", 0.2313, 0.9817, 0.8978], ["O", 0.08, 0.4095, 0.8609], ["O", 0.1427, 0.3657, 0.782], ["O", 0.8886, 0.0196, 0.8238], ["O", 0.0651, 0.7258, 0.761], ["O", 0.5113, 0.6473, 0.6591], ["O", 0.1703, 0.3647, 0.5766], ["O", 0.8307, 0.0191, 0.9226], ["Si", 0.1765, 0.5123, 0.5852], ["Ba", 0.5079, 0.6908, 0.7063], ["Ba", 0.2317, 0.8628, 0.7181], ["O", 0.1871, 0.3732, 0.9634], ["Si", 0.3767, 0.0803, 0.8795], ["O", 0.4964, 0.5388, 0.8371], ["Ba", 0.4118, 0.9215, 0.8229], ["N", 0.4788, 0.2534, 0.8878], ["Ba", 0.5635, 0.776, 0.9013], ["O", 0.3797, 0.6684, 0.8117], ["O", 0.9557, 0.9627, 0.5755], ["O", 0.6684, 0.3529, 0.5751], ["O", 0.6284, 0.8241, 0.8346], ["O", 0.0199, 0.6194, 0.6576], ["Ba", 0.5491, 0.3255, 0.7263], ["Ba", 0.9173, 0.7761, 0.8156], ["O", 0.7299, 0.8505, 0.7856], ["O", 0.5088, 0.4743, 0.5724], ["Ba", 0.5115, 0.2194, 0.652], ["Ba", 0.1881, 0.4926, 0.665], ["O", 0.5878, 0.0669, 0.6327], ["Ba", 0.8286, 0.2168, 0.6921], ["O", 0.0308, 0.5008, 0.5748], ["Si", 0.9309, 0.5406, 0.6849], ["O", 0.7575, 0.2977, 0.8881], ["N", 0.0904, 0.1099, 0.8783], ["O", 0.4633, 0.5138, 0.9661], ["O", 0.8277, 0.5074, 0.8207], ["Ba", 0.4929, 0.6147, 0.6083], ["Si", 0.1287, 0.9871, 0.8719], ["Ba", 0.0458, 0.136, 0.7532], ["O", 0.3283, 0.6575, 0.9646], ["Ba", 0.0925, 0.5092, 0.8127], ["O", 0.1519, 0.8247, 0.58], ["N", 0.4038, 0.2421, 0.7846], ["O", 0.0221, 0.239, 0.6602], ["Si", 0.3031, 0.0934, 0.7665], ["N", 0.3428, 0.9536, 0.7702], ["O", 0.8529, 0.0187, 0.6159], ["Ba", 0.9035, 0.2707, 0.6155], ["O", 0.673, 0.3158, 0.967], ["O", 0.8558, 0.6539, 0.9623], ["Si", 0.1725, 0.8504, 0.7807], ["O", 0.693, 0.8587, 0.9634], ["O", 0.1847, 0.5248, 0.6161], ["Ba", 0.8396, 0.7544, 0.7393], ["O", 0.5939, 0.1749, 0.9271], ["Ba", 0.4252, 0.498, 0.779], ["Ba", 0.0735, 0.065, 0.6802], ["Si", 0.7333, 0.9378, 0.8109], ["O", 0.1565, 0.7731, 0.8089], ["O", 0.1323, 0.7991, 0.9656], ["Si", 0.4743, 0.6737, 0.8359], ["O", 0.4631, 0.8834, 0.7127], ["Ba", 0.7473, 0.6331, 0.6609], ["N", 0.2716, 0.1192, 0.7347], ["O", 0.2772, 0.0434, 0.853], ["Si", 0.5356, 0.1718, 0.9565], ["O", 0.0196, 0.824, 0.866], ["N", 0.7913, 0.9203, 0.6984], ["Ba", 0.9847, 0.469, 0.7475], ["O", 0.8361, 0.1431, 0.9666], ["O", 0.6933, 0.6496, 0.8976], ["N", 0.3861, 0.1846, 0.5786], ["O", 0.6718, 0.8505, 0.5768], ["O", 0.9281, 0.672, 0.7012], ["Ba", 0.8757, 0.6001, 0.5962], ["Ba", 0.8963, 0.3255, 0.9328], ["Ba", 0.6883, 0.4897, 0.8597], ["O", 0.9728, 0.0032, 0.9628], ["Ba", 0.1389, 0.633, 0.8782], ["O", 0.7807, 0.7597, 0.6115], ["Ba", 0.6779, 0.9182, 0.6529], ["Ba", 0.3034, 0.3988, 0.8749], ["Si", 0.8274, 0.0037, 0.9536], ["Ba", 0.2089, 0.8156, 0.6273], ["Ba", 0.1635, 0.1292, 0.605]]}, "definitions": "The barrier for holes is the channel's valence edge less the insulator's, and that for electrons is the insulator's conduction edge less the channel's. By our own rule, the glass's valence edge passes over one filled level for every 20 anions, which in oxides usually puts it 0.2 to 0.7 eV under the highest, and with nitrogen can put it further. Its conduction edge passes over up to as many empty levels that are spread over fewer than ten atoms.", "run_times": ["r²SCAN and HSE06 on the channel's crystal (4 atoms): 11 s on 16 vCPUs (Intel Xeon).", "melt, quench and vibrations of the glass with PET-MAD, 6 runs (94 atoms): 1,918 to 2,191 s each on 4 vCPUs (AMD EPYC).", "r²SCAN relaxation of the glass in the DFT code, 6 runs (94 atoms): 501 to 1,686 s each on 16 vCPUs (AMD EPYC, Intel Xeon).", "levels of the glass in the DFT code, once with HSE06 and twice with dielectric-dependent PBE0, 6 runs (94 atoms): 224 to 385 s each on 16 vCPUs (AMD EPYC, Intel Xeon).", "melt and quench of the insulator on the channel with PET-MAD, 10 runs (285 atoms): 849 to 1,461 s each on 16 vCPUs (AMD EPYC, Intel Xeon).", "r²SCAN relaxation of the stack in the DFT code, 10 runs (375 atoms): 665 to 3,105 s each on 16 vCPUs (AMD EPYC, Intel Xeon)."]}